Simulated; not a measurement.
{"formula": "KMnSn2Cl8", "space_group": "P-1", "property": "relaxed structure and formation energy", "method": {"name": "r²SCAN+U+rVV10 (U = 1.7 eV on Mn)", "program": "dft", "known_error": "On oxides and halides with a U in our tests, it missed measured formation enthalpies by 0.03 eV per atom and volumes by 2% on average. Its competing phases and elements may have used any of our builds. Put on one zero, their energies agreed within 0.13 meV per atom in nine of ten, but about one magnetic run in fifty ended in another state."}, "notes": ["A learned potential took the relaxation's first steps, and DFT finished it. No distortion of lower symmetry was looked for, except any that an order of spins or orbitals brings, so the crystal may be unstable against one.", "The values with spin–orbit coupling rest on a further run, with no atom moved and the spins started along c. All the others leave it out.", "The hull is built from a list of measured and predicted phases of these elements, in the same method. Most of those were relaxed by a learned potential and then loosely by DFT, which in a few left the potential's cell as it was.", "The energies of the metals with a U, and of O₂, F₂ and Cl₂, each have a shift that is fitted to measured formation enthalpies.", "A label such as Cl1 counts that element's sites, in the structure's order.", "The formation energy is relative to bcc K, Mn's fitted energy, grey Sn and Cl₂'s fitted energy.", "Our list of phases has no other structure of this formula, so none was compared.", "In our tests on five chlorides and bromides, the gap in r²SCAN with a U was up to 1.5 eV too narrow.", "r²SCAN+U+rVV10 can choose the wrong magnetic order, or give one to a crystal that really has none."], "caution": "Some of these results are doubtful; see the notes after them.", "values": {"formation_energy_eV_per_atom": -1.363, "energy_above_hull_meV_per_atom": 119, "band_gap_eV": 0.76, "gap_is_direct": false, "least_direct_gap_eV": 0.85, "density_g_per_cm3": 3.19, "volume_Å3_per_atom": 26.68, "magnetic_order": "ferromagnetic", "kind_of_order_is_decided_in_this_method": false, "net_moment_μB_per_formula_unit": 4.0, "formation_energy_with_spin_orbit_eV_per_atom": -1.358, "band_gap_with_spin_orbit_eV": 0.75, "dimensions_of_bonding": 3, "is_polar": false, "nearest_neighbours_Å": {"Mn–Cl": 2.29, "Sn–Cl": 2.57, "K–Cl": 3.19}, "neighbours": {"K": "10 Cl (8 at 3.19 to 3.41 and 2 at 3.89 Å) [2 more Cl at 4.16 Å]", "Mn": "6 Cl (2 at 2.29, 2 at 2.30 and 2 at 2.70 Å) [MnCl₆ octahedron, uneven bonds]", "Sn": "6 Cl (3 at 2.57 to 2.70 and 3 at 3.20 to 3.24 Å) [1 more Cl at 3.53 Å]", "Cl1": "1 Mn at 2.29 Å, 2 Sn at 3.20 and 3.22 Å and 1 K at 3.41 Å", "Cl2": "1 Mn at 2.30 Å, 1 Sn at 3.24 Å and 1 K at 3.32 Å", "Cl3": "2 Sn at 2.63 and 2.70 Å (104° apart) and 2 K at 3.19 and 3.89 Å", "Cl4": "1 Sn at 2.57 Å, 1 Mn at 2.70 Å (Sn–Cl–Mn 98°) and 1 K at 3.25 Å"}, "shortest_distances_of_other_pairs_Å": {"Mn–Sn": 3.99}, "lowest_mixture_of_other_formulas": [{"formula": "SnCl2", "space_group": "Pnma", "share_of_atoms": 0.375, "formation_energy_eV_per_atom": -1.144, "structure_is_from": "the Materials Project"}, {"formula": "K2SnCl6", "space_group": "P2_1/c", "share_of_atoms": 0.375, "formation_energy_eV_per_atom": -1.72, "structure_is_from": "the Materials Project"}, {"formula": "MnCl2", "space_group": "R-3m", "share_of_atoms": 0.25, "formation_energy_eV_per_atom": -1.635, "structure_is_from": "the Materials Project"}], "energy_above_that_mixture_meV_per_atom": 119}, "structure": {"cell": {"a": 6.486, "b": 6.311, "c": 8.209, "alpha": 87.25, "beta": 72.88, "gamma": 85.78}, "sites": [["K", "1a", 0, 0, 0], ["Mn", "1b", 0, 0, 0.5], ["Sn", "2i", 0.3831, 0.4582, 0.2651], ["Cl", "2i", 0.0796, 0.2874, 0.626], ["Cl", "2i", 0.2253, 0.7914, 0.6199], ["Cl", "2i", 0.2481, 0.5444, -0.0045], ["Cl", "2i", 0.3339, 0.0677, 0.2184]], "relaxed_in": "r²SCAN+U+rVV10 (U = 1.7 eV on Mn)", "before_relaxation": {"source": "a calculated one from the Alexandria database", "space_group": "P-1", "cell": {"a": 6.401, "b": 7.21, "c": 8.497, "alpha": 78.97, "beta": 74, "gamma": 84.72}, "sites": [["K", "1a", 0, 0, 0], ["Mn", "1b", 0, 0, 0.5], ["Sn", "2i", 0.4357, 0.3965, 0.2581], ["Cl", "2i", 0.1551, 0.1893, 0.6175], ["Cl", "2i", 0.2008, 0.7397, 0.5916], ["Cl", "2i", 0.2408, 0.5945, 0.0156], ["Cl", "2i", 0.331, 0.0816, 0.2126]]}}, "notes_on_the_results": {"notes": ["Another state ties with parallel spins, which are shown by convention.", "The crystal's relaxation moved far from the starting structure.", "Through its 6 Cl, Mn shares edges with 2 Sn, and corners with 4 Sn. Through its 6 Cl, Sn shares edges with 1 Mn and 2 Sn, and corners with 2 Mn. That count leaves out K.", "The magnetic order is undecided, since the lowest states are too close to rank with confidence.", "The gap depends on the order: in r²SCAN+U+rVV10 and on the same k-points, another state, with opposed spins and no net moment, has a gap that is 0.06 eV wider.", "Occupations of the d shells' natural orbitals, out of 1 for each spin, with U = 1.7 eV on Mn: Mn, majority 1.00 × 3, 0.99, 0.62 and minority 0.26, 0.12, 0.08, 0.06, 0.05.", "The electrons with a U may settle in several states, and this is the lowest that a search found in this cell.", "The band gap is indirect, from the zone-boundary point k = (0, 0.5, 0.5) to the zone-boundary point k = (0.5, 0.5, 0.5). Both edges of the gap belong to the majority spin. The least direct gap within one spin lies at a point near k = (−0.29, 0.49, 0.33). Here k is in the reciprocal axes of the conventional cell."]}, "run_times": {"relaxation_and_ground_state": ["The learned potential PET-OMat, first guess at the structure, which DFT may not use (12 atoms): 9 s on 4 vCPUs (AMD EPYC).", "r²SCAN+U+rVV10 single point, 24 runs (spin-polarised): from 6 s (12 atoms, 48 k-points, light settings) to 29 s (24 atoms, 60 k-points) on 16 vCPUs (Intel Xeon), summing to 6.2 min.", "r²SCAN+U+rVV10 single point, 2 runs (12 atoms, 18 k-points, spin-polarised, light settings): 15 to 21 s each on 4 vCPUs (Intel Xeon).", "r²SCAN+U+rVV10 search for the lowest filling of the orbitals, 2 runs (12 atoms, spin-polarised, light settings): 38 s (8 k-points) and 54 s (12 k-points) on 4 vCPUs (Intel Xeon).", "r²SCAN+U+rVV10 relaxation, 2 runs (12 atoms, spin-polarised): 12 s (72 k-points, 2 steps) and 86 s (36 k-points, 16 steps) on 16 vCPUs (Intel Xeon).", "r²SCAN+U+rVV10 single point with band energies, 4 runs (12 atoms, spin-polarised): from 12 s (36 k-points, bands at 17 k-points) to 31 s (120 k-points, bands at 15 k-points) on 16 vCPUs (Intel Xeon), summing to 99 s.", "r²SCAN+U+rVV10+SOC single point with band energies (12 atoms, 36 k-points, bands at 17 k-points): 21 s on 16 vCPUs (Intel Xeon).", "Together these used 2.8 vCPU-hours."]}}